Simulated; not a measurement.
{"formula": "NbRhSi", "space_group": "Pnma", "property": "surface energy and work function", "of": {"face": "(0 0 1)", "termination": "Rh, with Si at 0.45 Å beneath it as cut"}, "method": {"name": "r²SCAN on a slab", "program": "dft", "known_error": "In our r²SCAN tests, work functions were 0.2 eV too low on average and up to 0.7 (37 faces of 16 crystals), and five elements' mean surface energies within 21% of measurement; compounds' are untested."}, "notes": ["The surface stress is rough: in our test on one face of a metal, it went from 0.8 to 1.9 N/m with the mesh and the thickness.", "The slab is bare and stoichiometric. A learned potential (PET-OMat) chose its cut and starting positions, from which r²SCAN relaxed it. A reconstruction may have been missed, and no other thickness was tried."], "values": {"surface_energy_J_per_m2": 2.77, "work_function_eV": 4.28, "tensile_surface_stress_averaged_over_directions_N_per_m": 3.1, "outer_atoms_move_out_from_slab_middle_A": {"Rh": -0.2}}, "structure": {"cell": {"a": 6.413, "b": 3.747, "c": 7.306}, "sites": [["Nb", "4c", 0.025, 0.25, 0.1736], ["Rh", "4c", 0.1444, 0.25, 0.563], ["Si", "4c", 0.2693, 0.25, 0.8758]], "relaxed_in": "r²SCAN", "starting_structure": "a measured one from the Crystallography Open Database", "slab": {"atoms": 24, "thickness_A": 14.6, "surface_cell": {"a": 3.75, "b": 6.41, "gamma": 90.0}}}, "ground_state": {"method": "r²SCAN", "program": "dft", "energy_above_hull_meV_per_atom": 0, "magnetic_order": "none"}, "notes_on_the_results": {"notes": ["The cut breaks 16.6 Nb–Rh (2.95 to 2.99 Å), 16.6 Rh–Si (2.38 Å), 8.3 Nb–Nb (3.17 Å), 8.3 Nb–Si (2.68 Å) and 8.3 Rh–Rh (2.79 Å) bonds per nm², for the two new faces together.", "Another cut of this face gives 2.91 J/m²."]}, "run_times": {"this_property": ["The learned potential PET-OMat, first guess at the structure, which DFT may not use (12 atoms): 10 s on 4 vCPUs (AMD EPYC).", "The learned potential PET-OMat, screening and relaxations of candidate slabs, 3 runs (at most 112 atoms): from 37 s (1 face) to 2.5 min (13 faces) on 16 vCPUs (Intel Xeon), summing to 3.9 min.", "r²SCAN relaxation in a fixed cell, 5 runs (cell with vacuum): from 30 s (24 atoms, 60 k-points, 5 steps) to 89 s (48 atoms, 25 k-points, 7 steps) on 16 vCPUs (AMD EPYC), summing to 4.5 min.", "r²SCAN single point, 9 runs: from 13 s (12 atoms, 1,215 k-points) to 2.4 min (48 atoms, 64 k-points, cell with vacuum) on 16 vCPUs (AMD EPYC), summing to 7.1 min.", "Together these used 4.2 vCPU-hours.", "These runs were for 5 cuts of its faces together."]}}